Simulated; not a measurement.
{"formula": "SrAgRhF6", "space_group": "P312", "property": "second-order optical susceptibility", "method": {"name": "r²SCAN perturbation theory to third order, for the electrons at low frequency with the ions held", "program": "The DFT code, with our own scripts for the figures over directions", "known_error": "In our tests on 17 crystals with gaps over 1.5 eV in r²SCAN, a main entry was typically 15% from the one measured with infrared light and at worst 3 times it, in NaNO₂, and small entries were far rougher."}, "notes": ["The response has local fields but no excitons, and keeps r²SCAN's own gap, which is about 2.5 eV on its k-mesh, though a mesh can miss the band edges.", "d is half of χ⁽²⁾, in Voigt's notation with x along a and z along c. Symmetry, and Kleinman's at low frequency, gives the entries that aren't listed, and all change sign in the inverted crystal.", "A powder's d is Kurtz and Perry's root mean square over orientations, which ignores phase matching. The largest d is a size, without its sign.", "Miller's ratio is the powder's d over the cube of the mean linear susceptibility.", "A direction in square brackets is a lattice vector's.", "The remaining notes are on the crystal's structure and ground state.", "r²SCAN puts Cu's and Ag's filled d levels too high, so such a compound's gap is typically 1 to 2 eV too narrow, and can close."], "caution": "Some of these results are doubtful; see the notes after them.", "values": {"powder_d_pm_per_V": 0.9, "largest_d_with_pump_and_harmonic_polarised_alike_pm_per_V": 1.3, "light_polarised_for_that_d": "along [1 −1 0]", "d_pm_per_V": {"d22": 1.3}, "refractive_indices_for_light_polarised": {"across c": 1.621, "along c": 1.539}, "miller_ratio_pm_per_V": 0.246}, "structure": {"cell": {"a": 5.774, "c": 4.96}, "sites": [["Ag", "1a", 0, 0, 0], ["Sr", "1d", "1/3", "2/3", 0.5], ["Rh", "1e", "2/3", "1/3", 0], ["F", "6l", 0.3882, 0.0447, 0.7728]], "relaxed_in": "r²SCAN", "starting_structure": "a calculated one from the Alexandria database"}, "ground_state": {"method": "r²SCAN", "program": "dft", "energy_above_hull_meV_per_atom": 49, "magnetic_order": "none"}, "notes_on_the_results": {"notes": ["A vibration at Γ is imaginary, at 43i cm⁻¹, so in r²SCAN the crystal would distort, unless zero-point motion or heat holds it. The values are for the structure as it stands."]}, "run_times": {"this_property": ["r²SCAN DFPT Raman tensors and χ⁽²⁾ with their ground state (9 atoms, 80 k-points, further k-points of its own for the field's response): 29 s on 16 vCPUs (AMD EPYC)."]}}